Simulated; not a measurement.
{"formula": "CsRb2BiCl6", "space_group": "P2_1/c", "property": "Bader charges", "method": {"name": "r²SCAN+rVV10, with Bader's analysis of the density", "program": "our DFT code", "known_error": "In our tests on over 100 crystals, our DFT code's and VASP's mean charges of an element differed by 0.01 e in the median, and by about 0.3 e at most, in perchlorates, where our DFT code's match a calculation with all the electrons."}, "notes": ["A Bader charge is not an oxidation state: in a salt it's usually smaller, and in an alloy it also counts how the atoms share the space.", "Our own script averages the atoms' charges, and gives any maximum of the density on a bond between two like atoms of a non-metal or metalloid to those atoms.", "The values leave out spin–orbit coupling.", "The remaining notes are on the crystal's structure and ground state.", "Without spin–orbit coupling, the gap in r²SCAN+rVV10 of a compound of Pb, Bi or Po can be far wider than the real one, as it is in PbTe and Bi₂Te₃.", "With spin–orbit coupling a gap in r²SCAN+rVV10 is usually too narrow, so it needn't be nearer the real one than the gap without."], "values": {"mean_charges_e": {"Cs": 0.87, "Rb": 0.87, "Bi": 1.77, "Cl": -0.73}, "mean_basin_volumes_Å3": {"Cs": 38.7, "Rb": 28.8, "Bi": 20.2, "Cl": 36.7}}, "structure": {"cell": {"a": 7.711, "b": 8.499, "c": 13.799, "beta": 129.19}, "sites": [["Cs", "2a", 0, 0, 0], ["Rb", "4e", 0.2714, 0.0797, 0.7372], ["Bi", "2d", 0.5, 0, 0.5], ["Cl", "4e", 0.1161, 0.0865, 0.2742], ["Cl", "4e", 0.2632, 0.6638, 0.0502], ["Cl", "4e", 0.4515, 0.239, 0.097]], "relaxed_in": "r²SCAN+rVV10", "starting_structure": "a calculated one from the Alexandria database"}, "ground_state": {"method": "r²SCAN+rVV10", "program": "our DFT code", "energy_above_hull_meV_per_atom": 35, "magnetic_order": "none"}, "notes_on_the_results": {"notes": ["The basins leave out 4% of the cell, where the density is under 0.001 electrons per bohr³."]}, "run_times": {"this_property": ["Our DFT code, r²SCAN+rVV10 single point with Bader charges (20 atoms, 60 k-points): 23 s on 16 vCPUs (Intel Xeon)."]}}